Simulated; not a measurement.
{"formula": "Cs2TiI2Cl4", "space_group": "I4/mmm", "property": "band gap", "method": {"name": "HSE06, without phonons or spin–orbit coupling, but for the values that name the coupling", "program": "dft", "known_error": "We have no test on such crystals, and in our tests on other compounds of early transition metals HSE06 was usually wider than the measured gap, mostly an edge of absorption, by 0.4 to 1.0 eV."}, "notes": ["The change that spin–orbit coupling makes to the gap is from HSE06 made self-consistent with it.", "Coordinates of k are in the reciprocal axes of the conventional cell."], "structure": {"cell": {"a": 7.766, "c": 9.948}, "sites": [["Cs", "4d", 0, 0.5, 0.25], ["Ti", "2a", 0, 0, 0], ["I", "4e", 0, 0, 0.2794], ["Cl", "8h", 0.2132, 0.2132, 0]], "relaxed_in": "r²SCAN+rVV10", "starting_structure": "a calculated one, made by putting other elements into a structure from the Materials Project or the Crystallography Open Database and relaxing it with the learned potential PET-OMat"}, "values": {"band_gap_eV": 2.34, "gap_type": "indirect", "valence_top_at": "Γ", "conduction_bottom_at": "zone-boundary point k = (0.5, 0.5, 0)", "least_direct_gap_eV": 2.39, "least_direct_gap_at": "Γ", "band_gap_with_spin_orbit_eV": 2.09, "least_direct_gap_with_spin_orbit_eV": 2.14}, "ground_state": {"method": "r²SCAN+rVV10", "program": "dft", "energy_above_hull_meV_per_atom": 12, "band_gap_eV": 1.48, "band_gap_with_spin_orbit_eV": 1.25, "magnetic_order": "none"}, "notes_on_the_results": {"notes": ["The remaining notes are on the crystal's structure and ground state.", "The crystal's relaxation began in space group Fmmm with 9 atoms in the primitive cell, and ended within 0.03 Å of the higher symmetry of space group I4/mmm."]}, "run_times": {"this_property": ["HSE06 single point, 2 runs (9 atoms): 8 s (16 k-points) and 11 s (4×4×4 k-mesh) on 16 vCPUs.", "HSE06+SOC single point (9 atoms, 16 k-points): 28 s on 16 vCPUs (AMD EPYC).", "Together these used 13 vCPU-minutes."]}}